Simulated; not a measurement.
{"formula": "Ca2SnO4", "space_group": "Pbam", "property": "refractive index and optical absorption", "method": {"name": "r²SCAN by independent particles, moved to HSE06's gap, without excitons, local fields, phonons or spin–orbit coupling", "program": "dft", "known_error": "In our tests on 54 crystals with direct gaps over 1.2 eV, it missed the refractive index measured below the gap by 3% on average, while Abbe numbers were about a quarter too high, and absorption near the edge was often only half the measured."}, "notes": ["The remaining notes are on the crystal's structure and ground state.", "The gap in r²SCAN is typically 20 to 30% too narrow, by our tests."], "structure": {"cell": {"a": 5.745, "b": 9.714, "c": 3.266}, "sites": [["Ca", "4g", 0.0703, 0.3183, 0], ["Sn", "2b", 0, 0, 0.5], ["O", "4g", 0.2274, 0.0484, 0], ["O", "4h", 0.1356, 0.8072, 0.5]], "relaxed_in": "r²SCAN", "starting_structure": "a measured one from the Crystallography Open Database"}, "values": {"refractive_index_at_long_wavelengths": 1.87, "electronic_permittivity": 3.48, "refractive_index_at_589_nm": 1.9, "refractive_index_at_589_nm_by_polarisation": {"along a": 1.9, "along b": 1.88, "along c": 1.91}, "birefringence_at_long_wavelengths": 0.034, "birefringence_at_589_nm": 0.035, "abbe_number": 41, "onset_of_direct_absorption_at_1_per_μm_eV": 4.68, "onset_above_band_gap_eV": 0.18, "onset_of_direct_absorption_at_10_per_μm_eV": 5.57, "direct_absorption_at_589_nm_per_μm": 0, "efficiency_of_an_ideal_solar_cell_0.5_μm_thick_by_direct_absorption_percent": 0.0}, "ground_state": {"method": "r²SCAN", "program": "dft", "energy_above_hull_meV_per_atom": 0, "magnetic_order": "none"}, "notes_on_the_results": {"notes": ["Every transition is moved up by 1.04 eV, which makes the least direct gap 4.57 eV, as in HSE06. The band gap in HSE06 is 4.50 eV, and without phonons nothing is absorbed between the two.", "The transition across r²SCAN's least direct gap, at Γ, is forbidden or nearly so: its Kane energy 2|p|²/m is under 0.01 eV. The first transition at that point whose mean Kane energy is 1 eV or more lies 0.05 eV higher.", "Some polarisation reaches 1 per μm at 4.62 eV, and at 4.82 eV all of them do, a spread of 0.20 eV. By axis, it is first reached at 4.76 eV along a, 4.62 eV along b and 4.82 eV along c.", "Up to 12 eV, the mean ε₂, smoothed, has a peak of 6.0 at 10.4 eV.", "The onsets share the error of HSE06's gap. In our tests on crystals other than halides to which it gave 4 to 6 eV, HSE06 missed 14 measured band gaps by 0.4 eV on average, nearly always too narrow, and 28 edges of absorption by as much, either way."]}, "run_times": {"this_property": ["HSE06 single point with band energies (14 atoms, 30 k-points, bands at 2 k-points): 22 s on 16 vCPUs (AMD EPYC).", "r²SCAN single point with independent-particle optics, 2 runs (14 atoms, 135 k-points): 10 s (1 k-point for the optics, 44 empty bands) and 1.8 min (61 empty bands) on 4 vCPUs (AMD EPYC).", "Together these used 14 vCPU-minutes."]}}